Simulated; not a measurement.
{"formula": "RbUBr6", "space_group": "R-3", "property": "refractive index and optical absorption", "method": {"name": "r²SCAN+rVV10 by independent particles, moved to HSE06's gap, without excitons, local fields, phonons or spin–orbit coupling", "program": "dft", "known_error": "We have no test on magnets, and in our tests on 54 other crystals with direct gaps over 1.2 eV, it missed the refractive index measured below the gap by 3% on average."}, "notes": ["In a magnet one shift for all transitions is crude, and those within an ion's own shell, which colour many such crystals, are missing. With uranium, spin–orbit coupling could lower the edge by anything from almost nothing to about 1.2 eV, and no value from this spectrum is corrected for that. If p, d or f levels of uranium form a band edge, spin–orbit coupling mixes them, which can brighten a weak or forbidden transition, though not one that parity forbids. r²SCAN+rVV10 misplaces the f levels of uranium, so the transitions from or to them are unreliable.", "Spin–orbit coupling, which is left out, splits a partly filled f shell, and may change the gap and this spectrum markedly.", "The onsets share the error of HSE06's gap. We have no test on such magnets, and in our tests on four magnetic dioxides of actinides HSE06 missed the measured gap by 0.3 eV on average.", "The remaining notes are on the crystal's structure and ground state.", "A partly filled 5f shell has several states in r²SCAN, and a calculation can end in one that is up to 0.1 eV per atom above the lowest, with another gap and another ranking of the magnetic orders. An order of the 5f electrons can distort a crystal far more here than it really does: in our tests it strained a cubic one by 3.5%.", "The ground state's moments on uranium are the spins alone, without the orbital moments that spin–orbit coupling brings. The real moments on uranium, and their order, may be quite different, or they may vanish.", "r²SCAN puts the filled 5f levels of uranium too high and the empty ones too low, so the real gap may be much wider than r²SCAN's, as it was by 1.5 to 2 eV in our tests of three dioxides.", "With spin–orbit coupling a gap in r²SCAN+rVV10 is usually too narrow, so it needn't be nearer the real one than the gap without.", "r²SCAN+rVV10 can choose the wrong magnetic order, or give one to a crystal that really has none."], "caution": "Some of these results are doubtful; see the notes after them.", "structure": {"cell": {"a": 10.16, "c": 9.24}, "sites": [["Rb", "3a", 0, 0, 0], ["U", "3b", 0, 0, 0.5], ["Br", "18f", 0.0565, 0.2362, 0.6709]], "relaxed_in": "r²SCAN+rVV10", "starting_structure": "a calculated one from the Alexandria database"}, "values": {"refractive_index_at_long_wavelengths": 1.95, "electronic_permittivity": 3.82, "refractive_index_at_589_nm": 2.05, "refractive_index_at_589_nm_by_polarisation": {"across c": 2.04, "along c": 2.07}, "birefringence_at_long_wavelengths": 0.028, "birefringence_at_589_nm": 0.033, "abbe_number": 12, "onset_of_direct_absorption_at_1_per_μm_eV": 3.33, "onset_above_band_gap_eV": 0.47, "onset_of_direct_absorption_at_10_per_μm_eV": 3.43, "direct_absorption_at_589_nm_per_μm": 0, "efficiency_of_an_ideal_solar_cell_0.5_μm_thick_by_direct_absorption_percent": 2.2}, "ground_state": {"method": "r²SCAN+rVV10", "program": "dft", "energy_above_hull_meV_per_atom": 0, "magnetic_order": "antiferromagnetic"}, "notes_on_the_results": {"notes": ["Every transition is moved up by 1.30 eV, which makes the least direct gap 2.87 eV, as in HSE06. That is also its band gap, to within 0.02 eV.", "The transition across r²SCAN+rVV10's least direct gap is forbidden or nearly so: its Kane energy 2|p|²/m is under 0.01 eV. No transition at that point up to 3.0 eV higher has a mean Kane energy of 1 eV.", "Direct absorption that is under 1 per μm, but can still matter in a thick piece, begins at the least direct gap of 2.87 eV.", "The polarisations' onsets lie close together: their spread, from where one reaches 1 per μm to where all do, is 0.07 eV.", "Up to 10 eV, the mean ε₂, smoothed by 0.1 eV, has peaks of 3.7 at 3.8 eV, 2.8 at 6.1 eV and 3.9 at 7.0 eV.", "Sunlight (AM1.5G) offers 2.7 mA/cm² above the band gap of 2.86 eV, of which a film 500 nm thick on a mirror, with no reflection at its front, absorbs 0.9. With only the radiative loss of a perfect absorber with that gap, a film's efficiency would be 2.2%.", "The order of its spins splits polarisations that the given structure makes alike, so the spread of the onsets is unsure, and the birefringence may owe something to that order.", "The remaining notes are on the crystal's structure and ground state.", "The crystal's relaxation began in space group C2/m with 8 atoms in the primitive cell, and didn't keep that symmetry, though it ended within 0.03 Å of some that it had lacked."]}, "run_times": {"this_property": ["HSE06 single point with band energies, 2 runs (16 atoms, 18 k-points, bands at 8 k-points, spin-polarised): 5.2 to 7.5 min each on 32 vCPUs (AMD EPYC).", "PBEsol+U single point, 2 runs (16 atoms, 9 k-points, spin-polarised): 24 to 36 s each on 4 vCPUs.", "PBEsol+U search for the lowest filling of the orbitals (16 atoms, 9 k-points, spin-polarised, light settings): 25 s on 4 vCPUs (AMD EPYC 9R45).", "r²SCAN+rVV10 single point with independent-particle optics, 2 runs (16 atoms, 80 k-points, spin-polarised): 1.9 min (1 k-point for the optics, 57 empty bands) and 36 min (118 empty bands, k·p interpolation between the k-points) on 16 vCPUs.", "Together these used 17 vCPU-hours."]}}